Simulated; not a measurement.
{"series": "Capture at the (+2/+1) level of defects on a site of P in zinc-blende InP", "what_changes": "the atom that is put in", "about": "These values are gathered from the members' own records, and the series may have further members that aren't given here. A pair of members is compared in the methods that have both. The methods disagree on it if two put it in opposite orders, each by more than any stated margin, and it's otherwise too close to tell if one is within that margin. Signs are counted likewise. A percentage is null where the mean size is within the margin. Agreement between methods doesn't show that they're right.", "quantities": [{"quantity": "the level above the valence band, in eV", "methods_and_checks": ["DFT, in supercells of 120 to 224 sites, with the screened hybrid HSE06, r²SCAN with 1/ε∞ of exact exchange (DD-r²SCAN), the middle-range hybrid HISS and plain r²SCAN. Each has its own band edges and its own curves, along the line between the two charges' minima. A small v is a vacancy. HSE06's levels passed their lab check, missing 55 measured ones, mostly in Si, Ge and GaN, by 0.13 eV on average (10% of the gap), while HISS's and r²SCAN's failed it. HSE06's differences within a host missed by 0.14 eV, nearly their own mean size, its only three in oxides were about 0.4 eV too shallow, and no gate oxide or silicon nitride was checked."], "members": [{"member": "v_P", "note": "+2 is never the stable charge. Its own record has further notes. It's outside the gap in r²SCAN.", "HSE06": 0.1, "DD-r²SCAN": 0.1, "HISS": 0.38, "r²SCAN": -0.2}, {"member": "Ga_P", "note": "+2 is never the stable charge. Its own record has further notes. It's outside the gap in DD-r²SCAN and r²SCAN. The search for starts, in HSE06 or r²SCAN, met a state well under its own lowest Ga_P(+2), at this charge or another, in which the host had rearranged further or another defect had formed. That state wasn't taken as a start.", "HSE06": 0.05, "DD-r²SCAN": 0.0}, {"member": "In_P", "note": "Its own record has further notes. It's outside the gap in r²SCAN.", "HSE06": 0.21, "DD-r²SCAN": 0.18, "HISS": 0.3, "r²SCAN": 0.0}]}, {"quantity": "the mean of the two charges' relaxation energies, in eV", "methods_and_checks": ["DFT, in supercells of 120 to 224 sites, with the screened hybrid HSE06, r²SCAN with 1/ε∞ of exact exchange (DD-r²SCAN), the middle-range hybrid HISS and plain r²SCAN. Each has its own band edges and its own curves, along the line between the two charges' minima. A small v is a vacancy. These missed their lab check: 20 in HSE06, mostly in GaN, were too large by 0.17 eV on average (53% of their mean), as an offset and not a factor, though changes within a host were good to 28%."], "members": [{"member": "v_P", "note": "+2 is never the stable charge. Its own record has further notes. HSE06's, DD-r²SCAN's, HISS's and r²SCAN's rest on an extended curve.", "HSE06": 0.65, "DD-r²SCAN": 0.64, "HISS": 0.7}, {"member": "Ga_P", "note": "+2 is never the stable charge. Its own record has further notes. HSE06's, DD-r²SCAN's and HISS's rest on an extended curve.", "HSE06": 0.48, "DD-r²SCAN": 0.4, "HISS": 0.59}, {"member": "In_P", "note": "Its own record has further notes. r²SCAN's rests on an extended curve.", "HSE06": 0.37, "DD-r²SCAN": 0.32, "HISS": 0.46, "r²SCAN": 0.21}]}, {"quantity": "the classical barrier to capturing an electron, in eV, where the level is in the gap and the curves give one under 2.5", "methods_and_checks": ["DFT, in supercells of 120 to 224 sites, with the screened hybrid HSE06, r²SCAN with 1/ε∞ of exact exchange (DD-r²SCAN), the middle-range hybrid HISS and plain r²SCAN. Each has its own band edges and its own curves, along the line between the two charges' minima. A small v is a vacancy. These missed their lab check: half of 16 in HSE06 were 0.12 to 2.3 eV where the measured activation energy is under 0.09, so a high one doesn't show that the real capture is slow."], "members": [{"member": "v_P", "note": "+2 is never the stable charge. Its own record has further notes."}, {"member": "Ga_P", "note": "+2 is never the stable charge. Its own record has further notes. HSE06's rests on an extended curve."}, {"member": "In_P", "note": "Its own record has further notes. HSE06's, DD-r²SCAN's and HISS's rest on an extended curve."}]}, {"quantity": "the classical barrier to capturing a hole, in eV, where the level is in the gap and the curves give one under 2.5", "methods_and_checks": ["DFT, in supercells of 120 to 224 sites, with the screened hybrid HSE06, r²SCAN with 1/ε∞ of exact exchange (DD-r²SCAN), the middle-range hybrid HISS and plain r²SCAN. Each has its own band edges and its own curves, along the line between the two charges' minima. A small v is a vacancy. These missed their lab check: half of 16 in HSE06 were 0.12 to 2.3 eV where the measured activation energy is under 0.09, so a high one doesn't show that the real capture is slow."], "members": [{"member": "v_P", "note": "+2 is never the stable charge. Its own record has further notes.", "HISS": 0.06}, {"member": "Ga_P", "note": "+2 is never the stable charge. Its own record has further notes.", "HSE06": 0.08, "HISS": 0.06}, {"member": "In_P", "note": "Its own record has further notes.", "HSE06": 0.0, "DD-r²SCAN": 0.0, "HISS": 0.0}]}]}